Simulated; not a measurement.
{"formula": "Sr3V2O3S4", "space_group": "P6_3", "property": "lattice thermal conductivity", "of": {"temperature_K": 300}, "method": {"name": "the phonons' Boltzmann equation with three-phonon, four-phonon and isotope scattering but none by spins, and wave-like tunnelling between branches, on forces from r²SCAN", "program": "The DFT code, phono3py 4.13 and FourPhonon 1.3, with our own scripts for the force constants", "known_error": "In our test of r²SCAN near 300 K on 44 crystals that are bonded in three dimensions, it lay typically 13% above single crystals' measured values and 50% above polycrystals', and one in ten was off by a factor of 2. None of those was a metal or a magnet, or held hydrogen."}, "notes": ["The crystal is taken as perfectly ordered, and any mixing of its elements on one kind of site, as in a solid solution, would usually lower the conductivity, and greatly if their masses differ widely.", "The conductivity is a mean over directions, for the perfect lattice as it is at 0 K, whether or not that survives to this temperature.", "The force constants were fitted to the forces in 58 randomly displaced supercells, without the long-range forces of Born charges, for which the crystal's gap in r²SCAN is too narrow.", "The forces are those of the ferromagnetic state that was calculated, at 0 K. Heat that the spins carry is left out, and so is their scattering of phonons. That scattering would lower the lattice's part, above all where the spins are disordered. In our test at 300 K, MnF₂, MnO and MnTe, and NiO and Fe₂O₃ with a U, came out at 0.7 to 1.4 times their measured conductivities, but Cr₂O₃ at 3.4 times.", "The strongest bonds set the cubic forces' share, which says little of a loosely held atom.", "The carriers' medians are weighted by the heat that each mode carries, and that of the free path needn't be the product of the other two. These medians follow whichever modes still carry the heat, so more scattering can raise them.", "Branches are counted from the lowest at each wavevector.", "The phonons' mesh has 225 wavevectors, and a listed mode's share of the heat is that of all its equivalent wavevectors together. The modes nearest Γ also stand for the longer waves that the mesh misses, so their shares, and those of the lowest frequencies, depend on the mesh.", "Tunnelling between branches is in the conductivity, and is left out of the shares of the heat and of the medians.", "An element's sites are numbered in the order in which the structure lists them.", "The heat capacity and the diffusivity too are the vibrations' alone.", "Wavevectors q are in the reciprocal axes of the conventional cell.", "The remaining notes are on the crystal's structure and ground state.", "r²SCAN can choose the wrong magnetic order, or give one to a crystal that really has none."], "caution": "The crystal's structure or ground state is in some doubt; see the notes after the results.", "values": {"conductivity_W_per_m_K": 1.4, "conductivity_by_axis_W_per_m_K": {"a": 1.1, "b": 1.1, "c": 1.9}, "isotopically_pure_conductivity_W_per_m_K": 1.4, "conductivity_in_100_nm_grains_W_per_m_K": 1.1, "conductivity_by_axis_within_one_100_nm_grain_W_per_m_K": {"a": 0.84, "b": 0.84, "c": 1.7}, "frequency_below_which_heat_is_carried_in_100_nm_grains_cm-1": {"50%": 44, "90%": 215}, "percent_of_heat_by_the_lowest_three_branches_in_100_nm_grains": 59, "lattice_thermal_diffusivity_mm2_per_s": 0.78, "isochoric_heat_capacity_MJ_per_m3_K": 1.79, "heat_carriers": {"median_free_path_nm": 18, "median_speed_km_per_s": 2.1, "median_lifetime_ps": 7.8, "percent_of_heat_capacity_that_carries_half_the_heat": 0.5}, "frequency_below_which_heat_is_carried_cm-1": {"50%": 35, "90%": 166}, "percent_of_heat_by_frequency_cm-1": {"0 to 50": 65, "50 to 100": 14, "100 to 150": 9, "150 to 200": 4, "200 to 250": 3, "250 to 300": 2, "over 300": 4}, "percent_of_heat_by_branch": {"1": 22, "2": 20, "3": 26, "4": 2, "5": 1, "6": 1, "7 to 72": 28}, "modes_that_carry_the_most_heat": [{"branch": 3, "at": "q = (1/5, 0, 0)", "equivalent_wavevectors": 6, "frequency_cm-1": 35, "speed_km_per_s": 4.1, "lifetime_ps": 19, "percent_of_heat": 12.6}, {"branch": 1, "at": "q = (1/5, 0, 0)", "equivalent_wavevectors": 6, "frequency_cm-1": 14, "speed_km_per_s": 2.2, "lifetime_ps": 35, "percent_of_heat": 6.6}, {"branch": 2, "at": "q = (1/5, 0, 1/9)", "equivalent_wavevectors": 12, "frequency_cm-1": 25, "speed_km_per_s": 2.2, "lifetime_ps": 21, "percent_of_heat": 6.5}, {"branch": 3, "at": "q = (1/5, 0, 1/9)", "equivalent_wavevectors": 12, "frequency_cm-1": 44, "speed_km_per_s": 3.7, "lifetime_ps": 7.8, "percent_of_heat": 6.5}, {"branch": 1, "at": "q = (1/5, 0, 1/9)", "equivalent_wavevectors": 12, "frequency_cm-1": 21, "speed_km_per_s": 2.1, "lifetime_ps": 18, "percent_of_heat": 4.8}, {"branch": 3, "at": "q = (0, 0, 1/9)", "equivalent_wavevectors": 2, "frequency_cm-1": 30, "speed_km_per_s": 4.4, "lifetime_ps": 19, "percent_of_heat": 3.7}, {"branch": 2, "at": "q = (1/5, 0, 0)", "equivalent_wavevectors": 6, "frequency_cm-1": 20, "speed_km_per_s": 2.2, "lifetime_ps": 19, "percent_of_heat": 3.5}, {"branch": 1, "at": "q = (0, 0, 1/9)", "equivalent_wavevectors": 2, "frequency_cm-1": 16, "speed_km_per_s": 2.4, "lifetime_ps": 32, "percent_of_heat": 1.9}], "heat_capacity_weighted_anharmonic_linewidth_percent_of_frequency": 2.7, "cubic_forces_at_classical_thermal_displacements_percent_of_harmonic": 17, "four_phonon_percent_of_heat_carrying_phonons_scattering": 11, "tunnelling_percent_of_conductivity": 17}, "structure": {"cell": {"a": 9.676, "c": 5.894}, "sites": [["Sr", "6c", 0.0643, 0.378, 0], ["V", "2a", 0, 0, 0.2733], ["V", "2b", "1/3", "2/3", 0.6319], ["O", "6c", 0.1491, 0.6109, 0.7332], ["S", "2b", "1/3", "2/3", 0.256], ["S", "6c", 0.0357, 0.2198, 0.5238]], "relaxed_in": "r²SCAN", "starting_structure": "a guess, made by putting other elements into another crystal's structure, and relaxing or resizing it with learned potentials"}, "ground_state": {"method": "r²SCAN", "program": "dft", "energy_above_hull_meV_per_atom": 0, "magnetic_order": "ferromagnetic", "kind_of_order_is_decided_in_this_method": false}, "notes_on_the_results": {"notes": ["The conductivity would be 11% higher without four-phonon scattering, and unchanged in the relaxation-time approximation.", "Our own correction for the longest sound waves, which phono3py's mesh samples poorly, gives 16% of the conductivity.", "The grains' walls are taken to scatter every phonon. The conductivity in grains includes 0.24 W/(m K) of tunnelling, which was calculated again with the walls' scattering added to the modes' widths. The values by axis within one grain include tunnelling.", "Tunnelling isn't calculated again for the mean values without four-phonon scattering and with one isotope of each element, but is held at 0.24 W/(m K).", "By the fitted force constants, the lowest optical mode at Γ is 65 cm⁻¹, with 37% of its kinetic energy on Sr, 27% on O, 19% on V (19% on V2) and 16% on S (13% on S1); and the lowest mode of the waves that double the cell, at M, is 36 cm⁻¹, with 66% of its kinetic energy on Sr, 15% on S and 10% on V. Under 40 cm⁻¹ the fit can be off by tens of cm⁻¹, and can hide a weak instability. A mode can be low because its atoms are heavy, so these shares needn't show which atom is held most loosely.", "A separate calculation of its harmonic spectrum, by frozen waves, found no imaginary mode at its own wavevectors.", "The remaining notes are on the crystal's structure and ground state.", "The magnetic order is undecided, since the lowest states are too close to rank with confidence.", "A distortion to a lower symmetry shifts atoms by up to 0.01 Å, which is averaged out in the structure that is given.", "Without a U, the gap in r²SCAN of a compound with moments on an open d shell can be several times too narrow."]}, "run_times": {"this_property": ["Drawing of randomly displaced supercells: 2 s on 4 vCPUs (Intel Xeon).", "r²SCAN single point, 62 runs (spin-polarised): from 1.9 min (72 atoms, 15 k-points) to 16 min (120 atoms, 24 k-points) on 16 vCPUs, summing to 6.5 h.", "phono3py and FourPhonon, phonon Boltzmann transport with three-phonon scattering and randomly sampled four-phonon processes, after a fit of force constants to given forces (24 atoms, 225 three-phonon q-points): 2.8 min on 16 vCPUs (AMD EPYC).", "Together these used 105 vCPU-hours."]}}